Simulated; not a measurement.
{"series": "C–Cl pairs in conductors", "what_changes": "the host", "about": "These values are gathered from the members' own records, and the series may have further members that aren't given here. A pair of members is compared in the methods that have both. The methods disagree on it if two put it in opposite orders, each by more than any stated margin, and it's otherwise too close to tell if one is within that margin. Signs are counted likewise. A percentage is null where the mean size is within the margin. Agreement between methods doesn't show that they're right.", "quantities": [{"quantity": "the greatest binding energy among the forms calculated, positive where the two attract, in eV", "methods_and_checks": ["Plane-wave PAW DFT in VASP 6.6.1, at 0 K and with no zero-point energy, in one periodic supercell of the ideal crystal. The learned potential PET-MAD proposed starts, and r²SCAN relaxed them. PBEsol and RPBE are single points on those structures, scaled to each one's own volume, and might themselves prefer others. All three share r²SCAN's corrections for a denser k-mesh and for elastic images. Against five measured pairs of substitutional metals in Cu and Ag, r²SCAN's mean error is 0.03 eV (29%), and it missed our mark on their differences, so close members may be out of order. It binds six measured pairs with interstitial guests in Nb and Ta 8 to 80% too weakly, which met our mark for two interstitials, and missed it for an interstitial with a substitutional guest. Compounds haven't been checked. In three tests in Al and Cu, a larger cell moved r²SCAN's values by 0.001 to 0.08 eV (2 to 60%)."], "members": [{"member": "Cu, with C (between the sites) and Cl (in place of Cu)", "note": "r²SCAN's are 3.38 Å apart. Its own record lists doubts.", "r²SCAN": 0.23, "PBEsol": 0.184, "RPBE": 0.183}, {"member": "Mo, with C (between the sites) and Cl (in place of Mo)", "note": "r²SCAN's are 2.39 Å apart. Its own record lists doubts.", "r²SCAN": 0.904, "PBEsol": 0.855, "RPBE": 0.708}, {"member": "Ru, with C (between the sites) and Cl (off-centre in a vacancy of Ru)", "note": "r²SCAN's are 2.46 Å apart. Its own record lists doubts.", "r²SCAN": 0.575, "PBEsol": 0.556, "RPBE": 0.479}], "agreement": {"margin": 0.02, "all methods": {"on_each_member's_sign": {"agree": 3, "disagree": 0}, "on_each_pair's_order": {"agree": 3, "disagree": 0}}, "PBEsol against r²SCAN": {"on_each_member's_sign": {"agree": 3, "disagree": 0}, "on_each_pair's_order": {"agree": 3, "disagree": 0}, "mean_difference": -0.038, "mean_absolute_difference_as_percent_of_the_mean_size": 6.7, "mean_absolute_difference_in_changes_between_members_as_percent_of_their_mean_size": 4.5}, "RPBE against r²SCAN": {"on_each_member's_sign": {"agree": 3, "disagree": 0}, "on_each_pair's_order": {"agree": 3, "disagree": 0}, "mean_difference": -0.113, "mean_absolute_difference_as_percent_of_the_mean_size": 19.8, "mean_absolute_difference_in_changes_between_members_as_percent_of_their_mean_size": 22.1}}}, {"quantity": "the binding energy of the closest form calculated (r²SCAN's lowest of any within 0.15 Å of the least distance), positive where the two attract, in eV", "methods_and_checks": ["Plane-wave PAW DFT in VASP 6.6.1, at 0 K and with no zero-point energy, in one periodic supercell of the ideal crystal. The learned potential PET-MAD proposed starts, and r²SCAN relaxed them. PBEsol and RPBE are single points on those structures, scaled to each one's own volume, and might themselves prefer others. All three share r²SCAN's corrections for a denser k-mesh and for elastic images. Against five measured pairs of substitutional metals in Cu and Ag, r²SCAN's mean error is 0.03 eV (29%), and it missed our mark on their differences, so close members may be out of order. It binds six measured pairs with interstitial guests in Nb and Ta 8 to 80% too weakly, which met our mark for two interstitials, and missed it for an interstitial with a substitutional guest. Compounds haven't been checked. In three tests in Al and Cu, a larger cell moved r²SCAN's values by 0.001 to 0.08 eV (2 to 60%)."], "members": [{"member": "Cu, with C (between the sites) and Cl (in place of Cu)", "note": "r²SCAN's are 2.74 Å apart. Its own record lists doubts.", "r²SCAN": -0.288, "PBEsol": -0.364, "RPBE": -0.296}, {"member": "Mo, with C (between the sites) and Cl (in place of Mo)", "note": "r²SCAN's are 2.39 Å apart. Its own record lists doubts.", "r²SCAN": 0.904, "PBEsol": 0.855, "RPBE": 0.708}, {"member": "Ru, with C (between the sites) and Cl (off-centre in a vacancy of Ru)", "note": "r²SCAN's are 2.46 Å apart. Its own record lists doubts.", "r²SCAN": 0.575, "PBEsol": 0.556, "RPBE": 0.479}], "agreement": {"margin": 0.02, "all methods": {"on_each_member's_sign": {"agree": 3, "disagree": 0}, "on_each_pair's_order": {"agree": 3, "disagree": 0}}, "PBEsol against r²SCAN": {"on_each_member's_sign": {"agree": 3, "disagree": 0}, "on_each_pair's_order": {"agree": 3, "disagree": 0}, "mean_difference": -0.048, "mean_absolute_difference_as_percent_of_the_mean_size": 8.1, "mean_absolute_difference_in_changes_between_members_as_percent_of_their_mean_size": 4.8}, "RPBE against r²SCAN": {"on_each_member's_sign": {"agree": 3, "disagree": 0}, "on_each_pair's_order": {"agree": 3, "disagree": 0}, "mean_difference": -0.1, "mean_absolute_difference_as_percent_of_the_mean_size": 17.0, "mean_absolute_difference_in_changes_between_members_as_percent_of_their_mean_size": 15.8}}}]}